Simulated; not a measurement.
{"material": "amorphous Sb₃₄Se₆₆", "family": "selector and phase-change alloys", "design": {"base": "Se", "second": "Sb", "second_percent": 34, "third": null, "third_percent": 0, "fourth": null, "fourth_percent": 0}, "nominal_atomic_percent": {"Sb": 34.0, "Se": 66.0}, "method": "One cell of this glass, which learned potentials quenched from the melt and DFT then relaxed. One cell's values scatter about the glass's. The melts were cooled under a load, which was chosen to bring six trial glasses near their measured densities. So fast a quench leaves more disorder than a real glass has, and the composition may really crystallise or unmix. VASP then calculated the cells in r²SCAN+rVV10 at one k-point, without spin. A cell counts as relaxed if no force is over 0.15 eV/Å. A learned potential proposes how the ions follow a strain or a field, and directions in which it slides are pinned. That can leave one cell's modulus a fifth too high. The moduli are Voigt's averages, an upper bound. Neighbours are counted within 0.4 Å of the sum of their covalent radii but not across four-membered rings, and their means are over the atoms. The mean bond length averages each kind of bond's median. The formation energy is from the elements' crystals and molecules, whose runs had their own cutoff and k-meshes, with no correction. The electrons' responses are plain r²SCAN's. The spectrum is of independent electrons on a finer mesh, with the empty bands raised by HSE06's shift. Tauc's line is fitted where α is 100,000 to 400,000 per cm. The index is at 1550 nm, from that spectrum alone. The index leaves out the defects' absorption, below the Tauc gap or under 0.25 eV in r²SCAN. A nearly gapless cell's index can be a fifth from the others'.", "check_against_measurements": {"summary": "Against measurements on chalcogenide films and glasses, this method's mean error, and its root-mean-square error in a change, were: density 3% low and 4% (32 cases, and 1 with no value); Young's modulus 14% low and 20% (32 cases); index 7% high and 11% (18 cases); dielectric constant κ 4% high and 24% (8 cases, and 2 with no value); Tauc gap 22% low and 29% (27 cases). Over amorphous materials of all sorts, they were 1% high and 2% for 50 bond lengths, and 1% high and 13% for 53 coordination numbers. Between like materials the Tauc gap did no better than predicting no change. There were too few cases to judge dielectric constant κ. No formation energy or thermal conductivity was compared.", "properties": {"density": {"bar": "met", "least_change_taken_as_resolved": "10%"}, "Young's modulus": {"bar": "missed, with an error in a change of 20%, against a bar of 13% and 44% for predicting no change", "least_change_taken_as_resolved": "22%"}, "refractive index": {"bar": "missed, with an error in a change of 11%, against a bar of 3.5% and 22% for predicting no change", "least_change_taken_as_resolved": "13%"}, "mean bond length": {"bar": "missed, with an error in a change of 2.7% among films, against a bar of 2% and 22% for predicting no change", "least_change_taken_as_resolved": "4%"}, "mean coordination number": {"bar": "missed, with an error in a change of 13% (15% among films), against a bar of 10% and 69% for predicting no change", "least_change_taken_as_resolved": "17%"}}, "failed": {"Tauc gap, between like materials": "an error in a change of 29%, against a bar of 9% and 24% for predicting no change"}}, "atoms_in_the_cell": {"Sb": 34, "Se": 66}, "density_g_per_cm3": 5.146, "youngs_modulus_gpa": 19.055, "mean_bond_length_angstrom": 2.606, "formation_energy_ev_per_atom": -0.136, "bulk_modulus_gpa": 16.381, "shear_modulus_gpa": 7.295, "failures": [], "structure_from_the_learned_potential": {"cubic_cell_side_angstrom": 14.306, "positions_angstrom": {"Sb": [[5.971, 3.211, 2.198], [4.049, 6.126, 11.327], [1.506, 1.168, 12.344], [10.507, 4.823, 3.47], [10.19, 5.064, 13.81], [1.476, 6.818, 4.467], [12.191, 10.948, 4.308], [6.486, 2.381, 13.255], [4.857, 5.766, 5.336], [4.736, 9.45, 6.838], [13.735, 4.844, 12.416], [6.356, 13.94, 3.588], [10.93, 10.723, 13.138], [6.61, 8.585, 12.536], [3.457, 6.013, 1.034], [0.635, 12.277, 0.062], [5.271, 11.109, 0.432], [1.736, 0.752, 2.929], [12.769, 0.646, 10.872], [4.129, 1.566, 9.546], [7.874, 11.548, 6.629], [13.103, 2.104, 5.158], [8.395, 13.117, 0.776], [0.471, 7.453, 8.354], [11.757, 7.579, 5.468], [9.946, 0.75, 6.92], [2.064, 4.024, 7.267], [12.092, 0.512, 1.708], [12.428, 4.216, 8.657], [5.368, 12.965, 9.257], [9.734, 8.892, 2.223], [12.691, 8.07, 11.573], [1.825, 13.004, 8.452], [13.013, 12.861, 7.765]], "Se": [[6.5, 10.573, 8.723], [14.181, 13.152, 2.49], [10.313, 13.92, 10.798], [3.631, 2.673, 11.865], [2.663, 4.431, 4.547], [6.012, 10.703, 4.987], [3.207, 12.239, 10.51], [1.584, 1.273, 8.983], [12.131, 7.776, 2.876], [12.502, 5.701, 0.317], [13.506, 2.584, 2.541], [6.037, 5.688, 12.957], [9.127, 3.122, 8.055], [11.626, 3.666, 11.32], [13.207, 9.63, 13.667], [8.894, 0.038, 3.015], [4.597, 3.563, 8.033], [9.022, 1.46, 13.436], [13.138, 10.161, 7.209], [1.076, 9.957, 3.299], [8.332, 7.837, 9.711], [2.611, 14.052, 14.256], [13.49, 4.589, 5.878], [6.795, 7.823, 6.525], [2.315, 11.476, 4.813], [10.277, 2.686, 0.72], [10.312, 12.953, 8.655], [12.662, 13.991, 13.625], [5.146, 1.893, 4.248], [7.706, 3.461, 6.21], [9.869, 6.197, 10.302], [1.028, 6.428, 1.973], [6.272, 5.591, 3.214], [8.918, 5.892, 1.69], [11.022, 9.853, 10.652], [10.901, 11.302, 1.998], [6.655, 11.316, 12.548], [7.336, 14.106, 6.63], [9.656, 8.553, 13.938], [6.711, 0.253, 11.778], [13.748, 12.56, 10.418], [4.465, 8.686, 11.034], [6.803, 6.51, 8.475], [11.632, 13.292, 5.267], [2.187, 6.489, 13.147], [5.47, 8.497, 0.551], [9.635, 6.143, 5.488], [2.849, 6.546, 7.832], [7.411, 1.637, 9.92], [11.684, 6.874, 8.894], [1.122, 0.95, 5.478], [10.271, 9.719, 5.581], [7.313, 11.093, 2.058], [1.17, 9.808, 7.159], [4.071, 13.246, 7.023], [12.546, 1.349, 8.185], [6.994, 3.81, 11.127], [3.587, 3.372, 1.127], [3.873, 7.99, 4.354], [3.322, 12.898, 3.283], [0.45, 2.943, 13.889], [0.504, 4.658, 9.598], [8.951, 2.799, 4.331], [0.743, 8.632, 10.618], [2.097, 10.223, 1.268], [5.958, 14.224, 0.891]]}}, "structure_relaxed_by_dft": {"cubic_cell_side_angstrom": 14.45, "positions_angstrom": {"Sb": [[6.052, 3.213, 2.249], [4.16, 6.195, 11.425], [1.53, 1.212, 12.47], [10.616, 4.849, 3.572], [10.326, 5.156, 13.986], [1.509, 6.892, 4.434], [12.253, 11.044, 4.417], [6.727, 2.277, 13.418], [4.902, 5.828, 5.399], [4.802, 9.554, 6.994], [13.916, 4.911, 12.536], [6.449, 14.037, 3.671], [11.056, 10.825, 13.23], [6.618, 8.845, 12.64], [3.543, 6.013, 1.04], [0.528, 12.493, 0.146], [5.295, 11.316, 0.528], [1.746, 0.76, 3.0], [12.882, 0.695, 10.849], [4.154, 1.563, 9.592], [7.975, 11.611, 6.654], [13.279, 2.269, 5.051], [8.534, 13.241, 0.877], [0.395, 7.473, 8.404], [11.919, 7.669, 5.492], [10.028, 0.686, 6.928], [2.019, 4.075, 7.281], [12.294, 0.678, 1.763], [12.489, 4.289, 8.809], [5.436, 13.094, 9.363], [9.867, 8.971, 2.246], [12.768, 8.157, 11.636], [1.903, 13.026, 8.614], [13.214, 13.007, 7.801]], "Se": [[6.634, 10.702, 8.787], [14.268, 13.34, 2.603], [10.457, 14.032, 10.817], [3.696, 2.616, 11.951], [2.723, 4.509, 4.571], [6.092, 10.694, 5.062], [3.325, 12.341, 10.69], [1.631, 1.162, 9.021], [12.263, 7.789, 2.908], [12.675, 5.804, 0.261], [13.862, 2.703, 2.474], [6.187, 5.837, 13.062], [9.123, 3.141, 8.152], [11.782, 3.746, 11.455], [13.362, 9.787, 13.686], [8.994, 0.004, 3.134], [4.566, 3.585, 8.089], [9.282, 1.515, 13.52], [13.152, 10.31, 7.344], [1.018, 10.037, 3.379], [8.328, 7.768, 9.915], [2.541, 14.205, 14.418], [13.709, 4.672, 5.919], [6.828, 7.854, 6.699], [2.241, 11.581, 4.931], [10.362, 2.767, 0.755], [10.488, 13.042, 8.684], [12.781, 14.223, 13.871], [5.193, 1.833, 4.257], [7.74, 3.546, 6.325], [9.947, 6.162, 10.454], [1.124, 6.466, 1.931], [6.381, 5.563, 3.32], [9.087, 5.956, 1.745], [11.033, 9.923, 10.771], [11.036, 11.368, 2.062], [6.554, 11.556, 12.695], [7.44, 14.191, 6.634], [9.757, 8.685, 14.087], [7.026, 0.325, 11.702], [13.899, 12.759, 10.482], [4.557, 8.75, 11.007], [6.865, 6.446, 8.6], [11.695, 13.404, 5.403], [2.316, 6.556, 13.257], [5.396, 8.68, 0.462], [9.852, 6.121, 5.648], [2.783, 6.591, 7.844], [7.291, 1.838, 9.883], [11.731, 6.96, 9.047], [1.084, 1.04, 5.533], [10.284, 9.72, 5.509], [7.425, 11.186, 2.068], [0.97, 9.731, 7.042], [4.145, 13.227, 7.137], [12.602, 1.378, 8.27], [7.023, 4.046, 11.419], [3.705, 3.372, 1.1], [3.912, 8.056, 4.423], [3.297, 13.012, 3.46], [0.503, 3.011, 14.015], [0.455, 4.626, 9.644], [8.977, 2.855, 4.435], [0.677, 8.718, 10.631], [2.028, 10.404, 1.372], [6.095, 14.354, 0.935]]}}, "run_times": ["melt and quench on a learned NEP in LAMMPS, and an anneal on PET-MAD-S 1.6, 6 runs (100 atoms): 1,310 to 1,643 s each on 4 vCPUs (AMD EPYC).", "r²SCAN+rVV10 relaxation in VASP, 6 runs (100 atoms): 514 to 1,922 s each on 16 vCPUs (AMD EPYC, Intel Xeon).", "r²SCAN response to a field in VASP, with no result, 3 runs: 81 to 132 s each on 16 vCPUs (AMD EPYC, Intel Xeon).", "r²SCAN+rVV10 elastic constants in VASP, 6 runs (100 atoms): 710 to 1,067 s each on 16 vCPUs (AMD EPYC, Intel Xeon).", "HSE06 levels in VASP, 4 runs (100 atoms): 144 to 189 s each on 16 vCPUs (AMD EPYC, Intel Xeon).", "r²SCAN optical spectrum in VASP, 4 runs (100 atoms): 456 to 794 s each on 16 vCPUs (AMD EPYC, Intel Xeon).", "r²SCAN response to a field in VASP (100 atoms): 5,039 s on 16 vCPUs (AMD EPYC).", "r²SCAN+rVV10 force constants in VASP (100 atoms): 495 s on 16 vCPUs (AMD EPYC)."]}